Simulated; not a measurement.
{"formula": "WCl6", "space_group": "R-3", "property": "relaxed structure and ground state", "method": {"name": "HSEsol", "program": "dft", "in_general": "The crystal is relaxed with density functional theory in a plane-wave PAW code, using HSEsol, a hybrid of PBEsol with a quarter of exact exchange at short range, with spin. DFT starts from a learned potential's guess (PET-MAD or PET-OMat) where that lies near the starting structure, and from the starting structure too where the guess goes far. A few collinear magnetic orders are tried wherever a moment survives, and the relaxation keeps the starting symmetry unless such an order lowers it. All this is at 0 K, for perfectly ordered crystals, without zero-point energy, spin–orbit coupling, a Hubbard U or long-range dispersion forces. Here r²SCAN relaxes each crystal first and searches its magnetic orders. HSEsol then relaxes it again on a coarser k-mesh, and its energy is corrected to the usual mesh by the change that r²SCAN shows between the two. In HSE06, where we tested it, that leaves an error of about 2 meV per atom in an insulator, and up to 20 in a metal. Where both functionals give a crystal no moments and a gap of over 0.15 eV, and r²SCAN shows that the coarser mesh displaces its structure, that is corrected in the same way.", "caveats": ["HSEsol keeps HSE06's screening length, which HSE06's authors chose partly by its agreement with 13 solids' measured band gaps, and this crystal may have been among them."]}, "structure": {"cell": {"a": 6.32, "c": 17.214}, "sites": [["W", "3a", 0, 0, 0], ["Cl", "18f", 0.0066, 0.2968, 0.0762]], "relaxed_in": "HSEsol", "starting_structure": "a measured one from the Crystallography Open Database", "before_relaxation": {"space_group": "R-3", "cell": {"a": 6.088, "c": 16.68}, "sites": [["W", "3a", 0, 0, 0], ["Cl", "18f", 0, 0.295, 0.08]]}}, "values": {"volume_Å3_per_atom": 28.35, "density_g_per_cm3": 3.32, "formation_energy_eV_per_atom": -0.896, "band_gap_eV": 2.74, "least_direct_gap_eV": 2.83, "magnetic_order": "none"}, "measured": ["Measured at an unlisted temperature: a = 6.088 Å and c = 16.680 Å (Recueil des Travaux Chimiques des Pays-Bas et de la Belgique 62, 197, 1943; COD 1537510). Cells that old were often given in kX units, and so may be 0.2% too short. The relaxed volume is 11.2% larger. In the measured cell, the relaxed fractional coordinates put every atom within 0.08 Å of its measured place."], "notes_on_the_results": {"notes": ["Relaxed WCl₆: space group R-3, 7 atoms in the primitive cell, 28.35 Å³ per atom, 3.32 g/cm³", "Neighbours: W has 6 Cl at 2.27 Å [WCl₆ octahedron]. Cl has 1 W at 2.27 Å.", "The strongest bonds, judged by their lengths, form separate WCl₆ groups, and the shortest contact between those is Cl–Cl at 3.69 Å.", "Formation energy: −0.896 eV per atom, from bcc W (space group Im-3m) and Cl₂ molecules.", "Magnetism: no moments.", "r²SCAN had relaxed the crystal to 27.62 Å³ per atom.", "Band gap (HSEsol): 2.74 eV, indirect, from the zone-boundary point k = (0, 0.5, 1) to Γ. The least direct gap is 2.83 eV, at the zone-boundary point k = (0, 0.5, 1). On this structure r²SCAN's gap is 2.02 eV, and its least direct gap is 2.10 eV. Here k is in the reciprocal axes of the conventional cell."]}, "run_times": {"this_calculation": ["r²SCAN single point, 3 runs (7 atoms): from 3 s (3×3×3 k-mesh) to 5 s (6×6×6 k-mesh) on 4 vCPUs (AMD EPYC), summing to 13 s.", "r²SCAN relaxation (7 atoms, 4×4×4 k-mesh, 7 steps): 7 s on 4 vCPUs (AMD EPYC).", "r²SCAN relaxation (7 atoms, 6×6×6 k-mesh, 2 steps): 7 s on 16 vCPUs (Intel Xeon).", "HSEsol relaxation (7 atoms, 3×3×3 k-mesh, 7 steps): 1.7 min on 16 vCPUs (Intel Xeon).", "r²SCAN single point with band energies, 2 runs (7 atoms, 4×4×4 k-mesh): 5 s (bands at 25 k-points) and 6 s (bands at 68 k-points) on 4 vCPUs (AMD EPYC).", "HSEsol single point with band energies (7 atoms, 4×4×4 k-mesh, bands at 3 k-points): 48 s on 16 vCPUs (AMD EPYC).", "Together these used 44 vCPU-minutes."]}}